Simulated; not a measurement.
{"formula": "Sr2NiIrO6", "space_group": "P1", "property": "relaxed structure and formation energy", "method": {"name": "r²SCAN+U (U = 2.4 eV on Ni)", "program": "dft", "known_error": "On oxides and halides with a U in our tests, it missed measured formation enthalpies by 0.03 eV per atom and volumes by 1% on average. Its competing phases and elements may have used any of our builds. Put on one zero, their energies agreed within 0.13 meV per atom in nine of ten, but about one magnetic run in fifty ended in another state."}, "notes": ["A learned potential took the relaxation's first steps, and DFT finished it. No distortion of lower symmetry was looked for, except any that an order of spins or orbitals brings, so the crystal may be unstable against one.", "The values with spin–orbit coupling rest on a further run, with no atom moved and the spins started along c. All the others leave it out.", "The hull is built from a list of measured and predicted phases of these elements, in the same method. Most of those were relaxed by a learned potential and then loosely by DFT, which in a few left the potential's cell as it was.", "The energies of the metals with a U, and of O₂, F₂ and Cl₂, each have a shift that is fitted to measured formation enthalpies.", "A label such as Sr1 counts that element's sites, in the structure's order.", "The crystal's structure is within 0.1 Å of space group C2/m.", "The formation energy is relative to fcc Sr (ferromagnetic in r²SCAN, unlike the real metal; the moments lower that metal by about 8 meV per Sr atom), Ni's fitted energy, fcc Ir and O₂'s fitted energy.", "Its gap is called direct or indirect in the zone of the magnetic cell, which is twice as large as the crystal's primitive cell and folds its bands.", "With spin–orbit coupling a gap in r²SCAN+U is usually too narrow, so it needn't be nearer the real one than the gap without.", "The magnetic orders were compared without spin–orbit coupling, which is strong on Ir, and can change which is lowest.", "r²SCAN+U can choose the wrong magnetic order, or give one to a crystal that really has none."], "caution": "Some of these results are doubtful; see the notes after them.", "values": {"formation_energy_eV_per_atom": -2.013, "energy_above_hull_meV_per_atom": 0, "band_gap_eV": 0.83, "gap_is_direct": true, "least_direct_gap_eV": 0.83, "density_g_per_cm3": 7.12, "volume_Å3_per_atom": 12.17, "magnetic_order": "antiferromagnetic", "kind_of_order_is_decided_in_this_method": true, "net_moment_μB_per_formula_unit": 0.0, "formation_energy_with_spin_orbit_eV_per_atom": -2.021, "band_gap_with_spin_orbit_eV": 0.64, "dimensions_of_bonding": 3, "is_polar": false, "nearest_neighbours_Å": {"Ir–O": 1.92, "Ni–O": 2.03, "Sr–O": 2.49}, "neighbours": {"Sr1 and Sr2": "11 O at 2.49 to 3.00 Å [1 more O at 3.10 to 3.13 Å]", "Ni": "6 O at 2.03 to 2.06 Å [NiO₆ octahedron]", "Ir": "6 O (1 at 1.92 and 5 at 1.93 Å) [IrO₆ octahedron]", "O1": "1 Ir at 1.92 Å, 1 Ni at 2.05 Å (Ir–O–Ni 168°) and 4 Sr at 2.62 to 2.95 Å", "O2, O4 and O5": "1 Ir at 1.93 Å, 1 Ni at 2.03 to 2.06 Å (Ir–O–Ni 165 to 167°) and 4 Sr (2 at 2.58 to 2.62 and 2 at 2.94 to 3.00 Å)", "O3 and O6": "1 Ir at 1.93 Å, 1 Ni at 2.03 to 2.04 Å (Ir–O–Ni 160 to 163°) and 3 Sr at 2.49 to 2.80 Å"}, "shortest_distances_of_other_pairs_Å": {"Sr–Ni": 3.38, "Sr–Ir": 3.39, "Sr–Sr": 3.91, "Ni–Ir": 3.91}, "lowest_mixture_of_other_formulas": [{"formula": "Sr7Ir4O19", "space_group": "C2/m", "share_of_atoms": 0.6, "formation_energy_eV_per_atom": -2.081, "structure_is_by_analogy": true}, {"formula": "NiO", "space_group": "Fm-3m", "share_of_atoms": 0.2, "formation_energy_eV_per_atom": -1.234, "structure_is_from": "the Materials Project"}, {"formula": "Sr3IrO6", "space_group": "P1", "share_of_atoms": 0.2, "formation_energy_eV_per_atom": -2.394, "structure_is_by_analogy": true}], "energy_above_that_mixture_meV_per_atom": -38}, "structure": {"cell": {"a": 5.537, "b": 5.543, "c": 5.561, "alpha": 60.83, "beta": 60.2, "gamma": 60.16}, "sites": [["Sr", "1a", 0, 0, 0], ["Sr", "1a", 0.5004, 0.4941, 0.5048], ["Ni", "1a", 0.2497, 0.2453, 0.2543], ["Ir", "1a", 0.7504, 0.746, 0.7533], ["O", "1a", 0.0224, 0.4798, 0.9661], ["O", "1a", 0.471, 0.0178, 0.547], ["O", "1a", 0.5072, 0.9354, 0.05], ["O", "1a", 0.5417, 0.4705, 0.9613], ["O", "1a", 0.9647, 0.0182, 0.5382], ["O", "1a", 0.9933, 0.5645, 0.4502]], "relaxed_in": "r²SCAN+U (U = 2.4 eV on Ni)", "before_relaxation": {"source": "a calculated one from the Materials Project", "space_group": "I4/m", "cell": {"a": 5.608, "c": 8.031}, "sites": [["Sr", "4d", 0, 0.5, 0.25], ["Ni", "2a", 0, 0, 0], ["Ir", "2b", 0, 0, 0.5], ["O", "4e", 0, 0, 0.2565], ["O", "8h", 0.2228, 0.2896, 0]]}}, "notes_on_the_results": {"notes": ["The crystal's relaxation began in space group I4/m with 10 atoms in the primitive cell, and didn't keep that symmetry.", "Through its 11 O, each Sr shares faces with 4 Sr, 3 Ni and 3 Ir, edges with 2 Sr, 1 Ni and 1 Ir, and corners with 10 Sr. Through its 6 O, Ni shares faces with 6 Sr, edges with 2 Sr, and corners with 6 Ir. Through its 6 O, Ir shares faces with 6 Sr, edges with 2 Sr, and corners with 6 Ni.", "Another structure of this formula, one from the Materials Project in space group I4/m, lies 1 meV per atom above the crystal, which counts as a tie, and has nearly the same volume.", "Occupations of the d shells' natural orbitals, out of 1 for each spin, with U = 2.4 eV on Ni: Ni, majority 1.00 × 2, 0.99, 0.98 × 2 and minority 0.99 × 3, 0.14 × 2.", "The crystal has moments on Ir, which has no U, and in our tests on such compounds the gap in r²SCAN+U was typically a third of HSE06's."]}, "run_times": {"relaxation_and_ground_state": ["r²SCAN+U single point, 9 runs: from 7 s (10 atoms, 144 k-points, light settings) to 18 s (10 atoms, 300 k-points, spin-polarised) on 4 vCPUs (AMD EPYC), summing to 94 s.", "r²SCAN+U single point, 7 runs (spin-polarised): from 7 s (20 atoms, 72 k-points, light settings) to 53 s (20 atoms, 256 k-points) on 16 vCPUs (AMD EPYC), summing to 2.7 min.", "r²SCAN+U search for the lowest filling of the orbitals (10 atoms, 3×3×3 k-mesh, spin-polarised, light settings): 15 s on 4 vCPUs (AMD EPYC).", "r²SCAN+U relaxation, 3 runs (spin-polarised): from 9 s (10 atoms, 144 k-points, 6 steps) to 2.2 min (20 atoms, 96 k-points, 13 steps) on 16 vCPUs (AMD EPYC), summing to 2.6 min.", "r²SCAN+U single point with band energies, 3 runs (20 atoms, spin-polarised): from 32 s (60 k-points, bands at 10 k-points) to 2.3 min (256 k-points, bands at 284 k-points) on 16 vCPUs (AMD EPYC), summing to 4.5 min.", "r²SCAN+U+SOC single point with band energies, 2 runs (20 atoms, 60 k-points): 3.9 min (bands at 10 k-points) and 19 min (with a search for the band edges over many further k-points) on 16 vCPUs (AMD EPYC).", "Together these used 8.7 vCPU-hours."]}}